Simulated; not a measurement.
{"formula": "MgPdPtIn", "space_group": "F-43m", "property": "orbital make-up of the electronic states", "method": {"name": "r²SCAN, with Löwdin's projections of the states", "program": "our DFT code", "known_error": "In our tests on 61 crystals, our DFT code and VASP agreed within 0.05 eV on a centre and 1 point on a share nine times in ten, but another choice of orbitals often changes a share by 10 to 60% of itself, and typically moves a centre by 0.1 eV, or by 0.3 for an early metal's d and 0.7 for a metal's p."}, "notes": ["Our DFT code projects the states on free atoms' orbitals, made orthogonal by Löwdin's method, and our own script averages over energy, so counts and shares are approximate.", "A shell's centre is the mean energy of the middle 80% of its filled states, over all its element's atoms, and its marks are the means around their 10% and 90% points. Its count includes its share of the bonds, so a formally empty shell has one too.", "Energies are from the Fermi level, and states are counted down to −12 eV, or −17 for In 5s and In 5p. A shell may have gaps between its marks, so its centre is a mean and needn't be a level. Weight in a distant band can pull a mark far out, and the centre too.", "Densities of states are of both spins, and are converged to about 5%, except beside narrow peaks and in dips. Those at the Fermi level are averaged over about 0.1 eV, so beside a steep edge they take in its tail.", "The rest of the states lies in shells that aren't named, such as most elements' outer s, or in no orbital, as between the atoms. Most metals' empty p shells aren't projected on, so their neighbours' counts and shares take in part of that weight.", "These states are calculated without spin–orbit coupling, which would split In 5p and Pt 5d."], "structure": {"cell": {"a": 6.428}, "sites": [["Mg", "4a", 0, 0, 0], ["Pd", "4c", 0.25, 0.25, 0.25], ["Pt", "4d", 0.75, 0.75, 0.75], ["In", "4b", 0.5, 0.5, 0.5]], "relaxed_in": "r²SCAN", "starting_structure": "a calculated one from the Alexandria database"}, "values": {"filled_shells": {"Pd 4d": {"electrons_per_atom": 9.5, "centre_eV": -3.17, "lower_mark_eV": -4.7, "upper_mark_eV": -1.9}, "Pt 5d": {"electrons_per_atom": 9.2, "centre_eV": -3.37, "lower_mark_eV": -4.8, "upper_mark_eV": -1.9}, "In 5s": {"electrons_per_atom": 1.2, "centre_eV": -6.65, "lower_mark_eV": -8.6, "upper_mark_eV": -1.9}, "In 5p": {"electrons_per_atom": 2.5, "centre_eV": -3.72, "lower_mark_eV": -6.4, "upper_mark_eV": -0.5}}, "states_at_the_fermi_level_per_eV_per_atom": 0.36, "mean_states_per_eV_per_atom_in_ranges_from_the_fermi_level": {"−1.5 to 0 eV": 0.33, "−0.3 to 0 eV": 0.38, "0 to 0.3 eV": 0.33, "0 to 1.5 eV": 0.28}, "shares_at_the_fermi_level_percent": {"In 5p": 34, "Pt 5d": 21, "Pd 4d": 18, "In 5s": 6, "the rest": 22}, "states_at_the_fermi_level_per_eV_per_atom_of_its_element": {"Pd 4d": 0.25, "Pt 5d": 0.29, "In 5s": 0.082, "In 5p": 0.48}}, "ground_state": {"method": "r²SCAN", "program": "our DFT code", "energy_above_hull_meV_per_atom": 7, "magnetic_order": "none"}, "notes_on_the_results": {"notes": ["Within 1.5 eV of the Fermi level the density of states, per eV and atom and averaged over about 0.1 eV, is highest (0.43) at −0.40 eV. Within 1.5 eV of the Fermi level it is lowest (0.15) at −1.15 eV."]}, "run_times": {"this_property": ["Our DFT code, r²SCAN single point with density of states (4 atoms, 10×10×10 k-mesh, 18×18×18 k-mesh for the density of states): 20 s on 4 vCPUs (AMD EPYC)."]}}